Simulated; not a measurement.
{"formula": "FrPu2Cl6", "space_group": "C2/m", "property": "effective masses", "method": {"name": "r²SCAN+rVV10 without spin–orbit coupling or phonons, as the bare bands' conductivity masses, averaged over each edge's carriers at 300 K", "program": "The DFT code and BoltzTraP2 26.3.1"}, "notes": ["A carrier's mass is the harmonic mean over directions.", "The distance to the next band is the least at one k-point, among the states within 0.1 eV of the edge.", "A density-of-states mass is that of one band with both spins which would hold as many carriers.", "The moments are held in their order, which a real crystal may have lost at 300 K. Another order, even of nearly the same energy, can halve or double a heavy mass.", "Values are capped at 50 mₑ. A heavier mass is only rough, and the interpolation's noise can make it far too light.", "In reality an actinide's 5f bands are much changed by spin–orbit coupling and by correlation, which are left out, so the figures for any edge that is made of them are only a rough guide.", "Coordinates of k are in the reciprocal axes of the conventional cell.", "The remaining notes are on the crystal's structure and ground state.", "Nearly all the compounds of Fr from which the hull is built are copies of like elements' compounds, so a missing competing phase is likelier than usual.", "A partly filled 5f shell has several states in r²SCAN, and a calculation can end in one that is up to 0.1 eV per atom above the lowest, with another gap and another ranking of the magnetic orders. An order of the 5f electrons can distort a crystal far more here than it really does: in our tests it strained a cubic one by 3.5%.", "r²SCAN puts the filled 5f levels of plutonium too high and the empty ones too low, so the real gap may be much wider than r²SCAN's, as it was by 1.5 to 2 eV in our tests of three dioxides.", "r²SCAN+rVV10 can choose the wrong magnetic order, or give one to a crystal that really has none."], "caution": "Some of these results are doubtful; see the notes after them.", "values": {"electron_mass_mₑ": 22, "electron_masses_by_direction_mₑ": {"along b": 10, "along a": 27, "along c": "over 50"}, "electron_density_of_states_mass_mₑ": 8.8, "effective_density_of_conduction_states_at_300_K_per_cm3": 6.6e+20, "conduction_bottom_at": "zone-boundary point k = (0, 1, 0)", "distance_to_the_next_conduction_band_of_its_spin_eV": 0.02, "distance_to_the_conduction_bottom_of_the_other_spin_eV": 1.29, "hole_mass_mₑ": "over 50", "hole_masses_by_direction_mₑ": {"along b": "over 50", "at 8° from the normal to the bc plane": "over 50", "at 8° from c": "over 50"}, "hole_density_of_states_mass_mₑ": 15, "effective_density_of_valence_states_at_300_K_per_cm3": 1.4e+21, "valence_top_at": "zone-boundary point k = (0, 1, 0.5)", "distance_to_the_next_valence_band_of_its_spin_eV": 0.37, "distance_to_the_valence_top_of_the_other_spin_eV": "over 3"}, "structure": {"cell": {"a": 7.584, "b": 12.327, "c": 7.249, "beta": 91.02}, "sites": [["Fr", "2a", 0, 0, 0], ["Pu", "4h", 0, 0.3309, 0.5], ["Cl", "4i", 0.3777, 0, 0.2805], ["Cl", "8j", 0.2099, 0.1952, 0.7251]], "relaxed_in": "r²SCAN+rVV10", "starting_structure": "a guess, made by putting other elements into another crystal's structure, with its cell estimated from like compounds, by learned potentials and a fit to DFT's volumes"}, "ground_state": {"method": "r²SCAN+rVV10", "program": "dft", "energy_above_hull_meV_per_atom": 56, "magnetic_order": "ferromagnetic", "kind_of_order_is_decided_in_this_method": false}, "notes_on_the_results": {"notes": ["The conduction band comes within 0.02 eV of its bottom at the zone-boundary point k = (0, 1, 0.5) too.", "Electrons, whose edge lies at the zone-boundary point k = (0, 1, 0): 10.2 mₑ along b, 27.4 along a and 630 along c, with a harmonic mean of 22.1. Their band comes within 0.02 eV of that edge at the zone-boundary point k = (0, 1, 0.5), where the gap counts as direct. Their density-of-states mass, that of one band with both spins which would hold as many carriers as all their valleys do, is 8.85 mₑ. At the edge's own wavevector, the next band of its spin lies 0.18 eV higher. Among the states within 0.1 eV of the edge, that vertical distance falls to about 0.02 eV. The other spin's edge lies about 1.29 eV higher.", "Holes, whose edge lies at the zone-boundary point k = (0, 1, 0.5): 64 mₑ along b, 110 at 8° from the normal to the bc plane and 780 at 8° from c, with a harmonic mean of 120. Their density-of-states mass, that of one band with both spins which would hold as many carriers as all their valleys do, is 14.9 mₑ. At the edge's own wavevector, the next band of its spin lies 0.41 eV lower. Among the states within 0.1 eV of the edge, that vertical distance falls to about 0.37 eV. The other spin's edge lies about 4.37 eV lower.", "The gap of these bands, 0.28 eV, is well under HSE06's, 0.63, so their edges may be other states than the real ones, or have other shapes.", "The remaining notes are on the crystal's structure and ground state.", "The crystal's relaxation began in space group P-31m with 9 atoms in the primitive cell, and didn't keep that symmetry.", "The ground state's moments on plutonium are the spins alone, without the orbital moments that spin–orbit coupling brings. The real moments on plutonium, and their order, may be quite different, or they may vanish.", "The magnetic order is undecided, since the lowest states are too close to rank with confidence."], "on_the_method": {"known_error": "We have no test on magnets or on bands as narrow as its electrons' and holes', whose masses depend strongly on the functional, and whose real carriers often hop as small polarons."}}, "run_times": {"this_property": ["r²SCAN+rVV10 single point with band energies, 4 runs (9 atoms, 5×5×5 k-mesh, spin-polarised): from 84 s to 2.3 min (both of those: bands at 320 k-points) on 16 vCPUs, summing to 7.0 min.", "BoltzTraP2, band interpolation and Boltzmann transport (9 atoms, 7 bands, 183 irreducible k-points): 3 s on 4 vCPUs (AMD EPYC).", "Together these used 1.9 vCPU-hours."]}}